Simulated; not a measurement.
{"formula": "SrAg2F4", "space_group": "C2/m", "property": "phonon spectrum", "method": {"name": "harmonic phonons by finite displacements in r²SCAN", "program": "Our DFT code for the forces and phonopy 4.13 for the interpolation, with our own scripts for the force constants and sums", "known_error": "In our tests of r²SCAN, 11 of 136 crystals with a measured structure had an imaginary mode, and in 7 crystals whose lowest mode was at 20i to 73i cm⁻¹, VASP's lay within 9 cm⁻¹ of it."}, "notes": ["The force constants are from frozen waves at 6 distinct wavevectors, on a superlattice that is at least 7 Å across.", "The LO–TO splitting is from Born charges and ε∞ found by perturbation theory in our DFT code with r²SCAN.", "The optical frequencies at Γ are without the shift of the longitudinal modes.", "The zone's boundary is listed only where a wave doubles the cell.", "A negative frequency is an imaginary one.", "Wavevectors q are in the reciprocal axes of the conventional cell.", "The remaining notes are on the crystal's structure and ground state.", "r²SCAN puts Cu's and Ag's filled d levels too high, so such a compound's gap is typically 1 to 2 eV too narrow, and can close."], "caution": "Some of these results are doubtful; see the notes after them.", "values": {"has_imaginary_modes": true, "most_imaginary_frequency_cm-1": -23, "most_imaginary_at": "q = (1, 0, 1/2)", "highest_frequency_cm-1": 391, "optical_frequencies_at_gamma_cm-1": [31, 32, 58, 66, 119, 145, 171, 172, 181, 190, 194, 206, 260, 267, 268, 291, 304, 366], "highest_longitudinal_frequency_at_gamma_cm-1": 391, "frequencies_at_zone_boundary_cm-1": {"q = (1, 0, 1/2)": [-23, -12, 35, 49, 53, 63, 82, 97, 138, 152, 175, 177, 192, 221, 231, 256, 269, 271, 309, 343, 368], "q = (1, 0, 0)": [-17, -1, 26, 39, 46, 51, 57, 112, 152, 153, 175, 176, 193, 232, 252, 252, 273, 281, 284, 313, 373], "q = (1/2, 1/2, 1/2)": [-9, 19, 29, 47, 60, 61, 113, 122, 137, 157, 181, 186, 223, 242, 255, 261, 272, 282, 319, 320, 331], "q = (1/2, 1/2, 0)": [12, 28, 33, 57, 64, 88, 97, 128, 136, 152, 180, 181, 218, 245, 253, 271, 275, 294, 298, 324, 333], "q = (0, 0, 1/2)": [19, 20, 34, 43, 43, 68, 77, 119, 125, 174, 175, 181, 190, 196, 209, 261, 267, 286, 298, 365, 386]}, "dispersion_cm-1": {"(ζ, 0, 0)": {"ζ = 0": [0, 0, 0, 31, 32, 63, 66, 119, 147, 172, 181, 184, 190, 206, 249, 260, 268, 285, 291, 314, 366], "ζ = 1/4*": [4, 9, 16, 24, 38, 55, 75, 112, 149, 167, 180, 184, 191, 211, 250, 258, 269, 283, 290, 314, 368], "ζ = 1/2*": [3, 11, 22, 29, 45, 46, 78, 103, 151, 159, 179, 182, 192, 221, 251, 255, 271, 280, 289, 314, 371], "ζ = 3/4*": [-12, 6, 24, 39, 41, 49, 66, 108, 152, 154, 177, 178, 193, 229, 252, 253, 273, 279, 286, 313, 372], "ζ = 1": [-17, -1, 26, 39, 46, 51, 57, 112, 152, 153, 175, 176, 193, 232, 252, 252, 273, 281, 284, 313, 373]}, "(0, ζ, 0)": {"ζ = 0": [0, 0, 0, 32, 34, 58, 66, 119, 145, 171, 172, 190, 194, 206, 231, 260, 267, 291, 304, 349, 366], "ζ = 1/4*": [-15, 18, 38, 52, 68, 82, 113, 123, 133, 151, 173, 177, 200, 225, 252, 254, 276, 289, 301, 343, 350], "ζ = 1/2*": [-16, 18, 32, 60, 71, 73, 113, 126, 131, 156, 168, 191, 217, 246, 254, 264, 287, 288, 299, 323, 333], "ζ = 3/4*": [-36, -15, 31, 51, 59, 67, 108, 111, 137, 165, 174, 191, 206, 237, 254, 254, 268, 289, 303, 309, 352], "ζ = 1": [-17, -1, 26, 39, 46, 51, 57, 112, 152, 153, 175, 176, 193, 232, 252, 252, 273, 281, 284, 313, 373]}, "(0, 0, ζ)": {"ζ = 0": [0, 0, 0, 31, 32, 66, 67, 119, 146, 172, 173, 181, 190, 197, 206, 260, 268, 291, 294, 366, 386], "ζ = 1/8*": [6, 8, 24, 28, 35, 64, 69, 119, 144, 172, 173, 181, 190, 197, 207, 260, 268, 290, 296, 366, 386], "ζ = 1/4*": [11, 18, 25, 39, 45, 58, 73, 119, 137, 173, 173, 181, 190, 196, 209, 260, 268, 288, 297, 366, 386], "ζ = 3/8*": [16, 22, 27, 42, 49, 61, 76, 119, 129, 174, 174, 181, 190, 196, 209, 261, 267, 287, 298, 365, 386], "ζ = 1/2": [19, 20, 34, 43, 43, 68, 77, 119, 125, 174, 175, 181, 190, 196, 209, 261, 267, 286, 298, 365, 386]}}, "density_of_states": {"bin_width_cm-1": 20, "percent_of_modes": [4, 7, 8, 7, 2, 6, 6, 3, 7, 8, 4, 4, 8, 7, 5, 4, 5, 2, 2, 0], "percent_imaginary": 3.9}, "mean_frequency_cm-1": null, "zero_point_energy_meV_per_atom": null, "vibrational_entropy_J_per_K_mol_atoms": null, "isochoric_heat_capacity_J_per_K_mol_atoms": null}, "structure": {"cell": {"a": 10.454, "b": 3.83, "c": 6.611, "beta": 107.09}, "sites": [["Ag", "4i", 0.362, 0, 0.4155], ["Sr", "2a", 0, 0, 0], ["F", "4i", 0.1254, 0, 0.3717], ["F", "4i", 0.3874, 0, 0.0918]], "relaxed_in": "r²SCAN", "starting_structure": "a calculated one from the Alexandria database"}, "ground_state": {"method": "r²SCAN", "program": "our DFT code", "energy_above_hull_meV_per_atom": 126, "magnetic_order": "none"}, "notes_on_the_results": {"notes": ["There are imaginary modes at 3 of the 6 wavevectors that were calculated. The lowest calculated mode is 23i cm⁻¹ at q = (1, 0, 1/2). It has 47% of its kinetic energy on Sr, 33% on Ag and 20% on F. Sr moves furthest. So the crystal would probably distort at 0 K, unless zero-point motion prevents it. Heat can make such a structure stable, which harmonic phonons can't show. The interpolation between the waves goes down to 36i cm⁻¹, which may be its own error.", "The sums over the modes don't count as values, since they need every mode to be real. With every imaginary mode, which is 3.9% of all, taken as a real one of the same size, the sums over the zone give a mean frequency of 171 cm⁻¹, a zero-point energy of 31.8 meV per atom, and at 298 K an entropy of 38.9 and a heat capacity of 23.1 J/(K·mol of atoms).", "The dispersion's lines are in the reciprocal axes of the conventional cell, and run from Γ up to the wave that doubles the primitive cell. A point with * is interpolated, which is least sure for the lowest branches, and can make a real mode imaginary. At ζ = 0 the longitudinal modes have their shift for that direction. On a superlattice under 10 Å across, a low mode with * can be off by half or more, as one was in our test of HfVGe. A mode with * that lies below the lowest calculated one may be the interpolation's own error. Here the interpolation may well make the lowest modes too soft.", "The remaining notes are on the crystal's structure and ground state.", "Started from a learned potential's guess instead, DFT relaxes the crystal into another form, with space group P-3m1 and 15.88 Å³ per atom, which is 49 meV per atom lower, and which the energy above the hull doesn't count."]}, "run_times": {"this_property": ["Our DFT code, r²SCAN single point, 17 runs (7 atoms, 192 k-points): 12 to 26 s each on 4 vCPUs (AMD EPYC), summing to 5.6 min.", "Our DFT code, r²SCAN single point, 48 runs (14 atoms, 96 k-points): 7 to 15 s each on 16 vCPUs, summing to 8.7 min.", "Our DFT code, r²SCAN DFPT permittivity and Born charges with their ground state (7 atoms, 120 k-points, further k-points of its own for the field's response): 16 s on 16 vCPUs (Intel Xeon).", "phonopy, phonon spectrum and thermal properties from given force constants (7 atoms): 2 s on 4 vCPUs (AMD EPYC).", "phonopy, phonon density of states from given force constants (7 atoms): 2 s on 4 vCPUs (AMD EPYC).", "phonopy, phonon dispersion from given force constants (7 atoms): 1 s on 4 vCPUs (AMD EPYC).", "Together these used 2.8 vCPU-hours."]}}